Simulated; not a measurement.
{"formula": "BaZn2Si2O7", "space_group": "Cmcm", "property": "dielectric response", "method": {"name": "r²SCAN perturbation theory, at 0 K", "program": "dft", "known_error": "In our tests against measurements, in r²SCAN, electronic permittivities of main-group and closed-shell compounds were typically 4% too high (65 crystals), and static ones under 20 were 4% off (85, mostly measured at room temperature)."}, "notes": ["The indices and the reflectance, at normal incidence, hold well below the gap and above the vibrations, and the polarisability is by Clausius and Mossotti's relation. A single permittivity is a mean over directions, and the single index and the reflectance follow from the mean electronic permittivity. The principal indices are listed lowest first, and the birefringence is their spread.", "Tensors have x along a and y in the plane of a and b, and a Born tensor is that of the atom at its site's listed position, with a row for each direction of the field. An element's sites are numbered in the structure's order.", "The listed frequencies are harmonic, at Γ and transverse, with each degenerate set given once. Stability away from Γ wasn't calculated.", "The remaining notes are on the crystal's structure and ground state.", "The gap in r²SCAN is typically 20 to 30% too narrow, by our tests."], "values": {"static_permittivity": 8.95, "electronic_permittivity": 2.88, "ionic_permittivity": 6.07, "refractive_index": 1.7, "principal_refractive_indices": [1.676, 1.695, 1.723], "birefringence": 0.047, "reflectance_below_the_gap": 0.067, "electronic_polarisability_Å3_per_formula_unit": 15.5, "static_permittivity_tensor": [[8.15, 0, 0], [0, 10.4, 0], [0, 0, 8.28]], "electronic_permittivity_tensor": [[2.87, 0, 0], [0, 2.81, 0], [0, 0, 2.97]], "born_charges_e": [{"site": "Ba", "mean": 2.7, "tensor": [[2.8, 0, 0], [0, 2.26, 0], [0, 0, 3.05]]}, {"site": "Zn", "mean": 2.08, "tensor": [[1.96, 0, 0], [0, 2.18, -0.06], [0, 0.1, 2.11]]}, {"site": "Si", "mean": 3.02, "tensor": [[3.13, 0.03, 0], [0.12, 2.88, 0], [0, 0, 3.05]]}, {"site": "O1", "mean": -1.95, "tensor": [[-2.94, 0, 0], [0, -1.67, 0], [0, 0, -1.24]]}, {"site": "O2", "mean": -1.83, "tensor": [[-1.8, -0.55, 0], [-0.51, -1.79, 0], [0, 0, -1.89]]}, {"site": "O3", "mean": -1.82, "tensor": [[-1.61, -0.35, -0.03], [-0.32, -1.78, 0.37], [-0.1, 0.37, -2.08]]}], "infrared_active_frequencies_cm-1": [75, 82, 105, 113, 157, 163, 164, 200, 244, 282, 282, 299, 343, 397, 437, 467, 472, 498, 550, 563, 653, 832, 881, 938, 951, 981, 988], "permittivity_that_each_adds": [1.55, 0.44, 0.67, 0.11, 0.5, 0.31, 0.48, 0.03, 0.24, 0.13, 0.25, 0.14, 0.03, 0.06, 0.01, 0.06, 0.12, 0.28, 0.01, 0.13, 0.03, 0.13, 0.03, 0.04, 0.13, 0.16, 0.0], "other_optical_frequencies_cm-1": [62, 64, 75, 77, 95, 116, 122, 133, 141, 147, 159, 169, 184, 186, 200, 270, 271, 278, 287, 297, 313, 335, 407, 445, 447, 455, 479, 495, 511, 544, 549, 583, 594, 667, 834, 886, 925, 938, 957, 986, 1012, 1028], "highest_polar_longitudinal_frequency_cm-1": 1064}, "structure": {"cell": {"a": 12.96, "b": 7.838, "c": 6.625}, "sites": [["Ba", "4c", 0, 0.2335, 0.25], ["Zn", "8e", 0.2747, 0, 0], ["Si", "8g", 0.1187, 0.7962, 0.25], ["O", "4c", 0, 0.881, 0.25], ["O", "8g", 0.1929, 0.9663, 0.25], ["O", "16h", 0.1317, 0.3104, 0.5445]], "relaxed_in": "r²SCAN", "starting_structure": "a calculated one from the Materials Project"}, "ground_state": {"method": "r²SCAN", "program": "dft", "energy_above_hull_meV_per_atom": 0, "magnetic_order": "none"}, "notes_on_the_results": {"notes": ["Of the 6.07 that the ions add to the mean permittivity, 1.55 comes from the vibration at 75 cm⁻¹ (kinetic energy 62% Ba and 24% O), 0.67 from that at 105 cm⁻¹ (63% Ba and 19% O) and 0.50 from that at 157 cm⁻¹ (43% Zn, 39% O and 16% Ba). The polar vibrations' mean frequency, weighted by what each adds and taken over inverse squares, is 113 cm⁻¹.", "The lowest optical vibration's kinetic energy is 76% Ba and 11% Zn, and the highest one's 56% O and 44% Si.", "The structure's symmetry forbids piezoelectricity.", "The remaining notes are on the crystal's structure and ground state.", "The crystal's relaxation began in space group Cmc2_1 with 24 atoms in the primitive cell, and ended within 0.03 Å of the higher symmetry of space group Cmcm."]}, "run_times": {"this_property": ["r²SCAN DFPT Γ-point phonons, permittivity and Born charges with their ground state (24 atoms, 36 k-points, 36-point k-mesh for the density and further k-points of its own for the field's response): 44 s on 16 vCPUs (AMD EPYC)."]}}